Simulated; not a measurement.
{"material": "amorphous Al₅₉Hf₄₁ oxynitride with 18% N", "family": "amorphous high-κ oxides", "design": {"base": "Al", "second": "Hf", "second_percent": 41, "third": null, "third_percent": 0, "fourth": null, "fourth_percent": 0, "nitrogen": 18}, "nominal_atomic_percent": {"Al": 23.01, "Hf": 15.99, "N": 10.98, "O": 50.02}, "method": "One cell of this glass, which learned potentials quenched from the melt and DFT then relaxed. One cell's values scatter about the glass's. Springs kept the hot anions from pairing. So fast a quench leaves more disorder than a real glass has, and the composition may really crystallise or unmix. VASP then calculated the cells in r²SCAN+rVV10 at one k-point, without spin. A cell counts as relaxed if no force is over 0.15 eV/Å. A learned potential proposes how the ions follow a strain or a field, and directions in which it slides are pinned. That can leave one cell's modulus a fifth too high. The moduli are Voigt's averages, an upper bound. Neighbours are counted within 1.32 times the cation's usual distance to its three nearest anions, and their means are over the cations. The mean bond length averages each kind of bond's median. The formation energy is from the elements' crystals and molecules, whose runs had their own cutoff and k-meshes, with no correction. The electrons' responses are plain r²SCAN's. The spectrum is of independent electrons on a finer mesh, with the empty bands raised by HSE06's shift. Tauc's line is fitted where α is 30,000 to 200,000 per cm, and no gap is given where it ends well below the cells' lowest transitions. The index is at 633 nm, from ε∞ in a finite field, with that spectrum's dispersion.", "check_against_measurements": {"summary": "Against measurements on dense films and bulk glasses of oxides and oxynitrides, this method's mean error, and its root-mean-square error in a change, were: density 1% low and 5% (45 cases); Young's modulus 18% low and 21% (29 cases); index 1% high and 3% (34 cases); dielectric constant κ 3% low and 37% (76 cases); Tauc gap 13% low and 23% (31 cases, and 1 with no value). Over amorphous materials of all sorts, they were 1% high and 2% for 50 bond lengths, and 1% high and 13% for 53 coordination numbers. No formation energy or thermal conductivity was compared.", "properties": {"density": {"bar": "met", "least_change_taken_as_resolved": "12%"}, "Young's modulus": {"bar": "missed, with an error in a change of 21% (23% among films), against a bar of 11% and 64% for predicting no change", "least_change_taken_as_resolved": "26%"}, "refractive index": {"bar": "missed, with an error in a change of 4.1% among films, against a bar of 3.5% and 19% for predicting no change", "least_change_taken_as_resolved": "7%"}, "dielectric constant κ": {"bar": "missed, with an error in a change of 37% (45% among films), against a bar of 15% and 90% for predicting no change", "least_change_taken_as_resolved": "57%"}, "Tauc gap": {"bar": "missed, with an error in a change of 23%, against a bar of 9% and 39% for predicting no change", "least_change_taken_as_resolved": "26%"}, "mean bond length": {"bar": "missed, with an error in a change of 2.7% among films, against a bar of 2% and 22% for predicting no change", "least_change_taken_as_resolved": "4%"}, "mean coordination number": {"bar": "missed, with an error in a change of 13% (15% among films), against a bar of 10% and 69% for predicting no change", "least_change_taken_as_resolved": "17%"}}}, "atoms_in_the_cell": {"Al": 23, "Hf": 16, "N": 11, "O": 50}, "density_g_per_cm3": 6.016, "youngs_modulus_gpa": 128.282, "mean_coordination": 4.872, "mean_bond_length_angstrom": 1.955, "formation_energy_ev_per_atom": -3.013, "bulk_modulus_gpa": 108.754, "shear_modulus_gpa": 49.21, "failures": [], "structure_from_the_learned_potential": {"cubic_cell_side_angstrom": 10.712, "positions_angstrom": {"Al": [[0.878, 7.29, 3.65], [10.558, 3.55, 1.869], [4.89, 0.042, 3.149], [4.36, 3.282, 1.405], [7.991, 4.628, 8.471], [1.722, 8.273, 0.981], [8.076, 0.31, 2.868], [0.408, 10.148, 9.64], [5.59, 5.192, 3.513], [4.469, 7.413, 8.69], [5.295, 4.821, 9.314], [10.292, 0.566, 4.971], [6.253, 1.162, 0.775], [2.918, 5.736, 0.019], [0.75, 3.405, 6.338], [2.604, 10.155, 4.51], [10.4, 6.107, 6.905], [9.638, 0.857, 0.47], [5.118, 9.51, 6.042], [9.621, 8.587, 1.591], [0.117, 4.144, 9.333], [2.494, 4.232, 3.785], [9.711, 6.076, 10.561]], "Hf": [[8.902, 8.963, 7.422], [1.092, 7.446, 8.836], [9.488, 1.545, 7.931], [6.331, 6.691, 6.325], [3.525, 10.529, 10.614], [6.918, 6.888, 0.557], [8.795, 5.154, 4.549], [7.052, 2.244, 4.853], [1.826, 1.229, 2.262], [3.003, 6.964, 5.555], [6.464, 9.667, 9.186], [4.236, 3.989, 6.318], [5.885, 1.868, 7.778], [2.426, 1.41, 7.121], [8.435, 8.313, 4.509], [2.771, 2.925, 9.731]], "N": [[10.483, 1.164, 9.617], [10.667, 9.06, 8.26], [4.724, 5.806, 5.104], [2.404, 3.512, 5.542], [5.327, 2.421, 5.81], [8.541, 9.319, 2.838], [10.377, 5.871, 8.697], [0.241, 1.584, 6.404], [3.956, 2.776, 8.023], [3.141, 1.844, 0.755], [4.132, 4.31, 10.599]], "O": [[7.755, 2.013, 6.74], [0.488, 7.171, 0.015], [7.005, 8.057, 8.042], [0.525, 8.264, 2.287], [1.894, 9.168, 10.068], [7.621, 5.21, 6.815], [4.436, 9.531, 4.381], [0.995, 0.193, 3.981], [5.912, 2.612, 1.574], [2.522, 0.786, 9.018], [7.314, 6.568, 4.46], [9.379, 9.855, 5.657], [1.223, 3.3, 8.11], [4.523, 9.071, 9.443], [7.021, 8.832, 0.14], [3.381, 0.89, 3.537], [5.776, 0.883, 9.788], [5.117, 10.592, 1.401], [2.029, 8.402, 4.542], [8.17, 10.632, 8.396], [10.57, 1.756, 1.655], [7.989, 5.691, 9.915], [10.273, 4.636, 5.935], [1.489, 3.345, 2.646], [4.911, 5.584, 7.695], [5.593, 10.619, 7.312], [1.648, 4.512, 10.276], [6.529, 3.645, 8.824], [10.078, 4.354, 0.354], [1.41, 6.697, 6.774], [6.075, 6.04, 2.079], [6.48, 0.666, 3.629], [7.989, 0.898, 1.151], [9.576, 4.195, 3.118], [9.292, 3.436, 8.562], [6.998, 4.085, 4.114], [5.485, 6.534, 9.88], [9.164, 7.25, 6.385], [8.906, 7.046, 1.118], [2.966, 10.532, 6.201], [4.401, 7.99, 6.854], [4.109, 4.162, 2.968], [1.944, 5.92, 4.033], [2.855, 6.972, 1.226], [10.107, 9.842, 0.436], [9.927, 6.866, 4.062], [2.943, 6.698, 9.169], [6.713, 8.713, 5.598], [8.918, 1.311, 4.085], [2.376, 10.031, 1.523]]}}, "structure_relaxed_by_dft": {"cubic_cell_side_angstrom": 10.694, "positions_angstrom": {"Al": [[0.868, 7.276, 3.633], [10.529, 3.529, 1.869], [4.882, 0.016, 3.148], [4.353, 3.274, 1.409], [7.986, 4.617, 8.454], [1.713, 8.264, 0.974], [8.063, 0.323, 2.86], [0.412, 10.146, 9.612], [5.577, 5.185, 3.515], [4.467, 7.387, 8.677], [5.299, 4.806, 9.307], [10.269, 0.563, 4.955], [6.234, 1.158, 0.78], [2.916, 5.727, 0.033], [0.751, 3.401, 6.324], [2.596, 10.133, 4.497], [10.384, 6.099, 6.891], [9.613, 0.855, 0.464], [5.084, 9.501, 6.043], [9.6, 8.571, 1.572], [0.123, 4.132, 9.319], [2.482, 4.222, 3.777], [9.692, 6.058, 10.54]], "Hf": [[8.877, 8.945, 7.401], [1.093, 7.442, 8.817], [9.472, 1.541, 7.908], [6.322, 6.69, 6.325], [3.526, 10.506, 10.591], [6.908, 6.875, 0.562], [8.775, 5.157, 4.547], [7.039, 2.238, 4.832], [1.823, 1.221, 2.262], [3.0, 6.977, 5.528], [6.448, 9.649, 9.176], [4.232, 3.99, 6.301], [5.893, 1.861, 7.765], [2.428, 1.417, 7.095], [8.406, 8.309, 4.497], [2.768, 2.918, 9.709]], "N": [[10.484, 1.191, 9.603], [10.646, 9.059, 8.231], [4.708, 5.806, 5.09], [2.403, 3.488, 5.527], [5.319, 2.407, 5.8], [8.539, 9.314, 2.828], [10.357, 5.861, 8.682], [0.251, 1.574, 6.39], [3.964, 2.777, 8.004], [3.158, 1.832, 0.759], [4.131, 4.301, 10.587]], "O": [[7.755, 2.014, 6.719], [0.482, 7.158, 0.008], [6.982, 8.033, 8.039], [0.516, 8.254, 2.273], [1.888, 9.157, 10.036], [7.61, 5.198, 6.802], [4.42, 9.48, 4.368], [0.993, 0.192, 3.976], [5.911, 2.614, 1.577], [2.53, 0.788, 8.992], [7.287, 6.564, 4.466], [9.357, 9.849, 5.645], [1.239, 3.301, 8.088], [4.515, 9.044, 9.427], [7.02, 8.82, 0.148], [3.38, 0.875, 3.539], [5.752, 0.877, 9.778], [5.103, 10.565, 1.401], [2.001, 8.398, 4.525], [8.151, 10.62, 8.386], [10.544, 1.736, 1.666], [7.97, 5.682, 9.893], [10.261, 4.629, 5.921], [1.484, 3.342, 2.628], [4.921, 5.577, 7.692], [5.576, 10.596, 7.316], [1.65, 4.503, 10.267], [6.53, 3.626, 8.81], [10.061, 4.333, 0.351], [1.415, 6.694, 6.766], [6.066, 6.038, 2.088], [6.464, 0.651, 3.625], [7.967, 0.895, 1.143], [9.559, 4.185, 3.123], [9.288, 3.43, 8.53], [6.975, 4.084, 4.113], [5.471, 6.519, 9.88], [9.146, 7.234, 6.374], [8.892, 7.022, 1.122], [2.977, 10.499, 6.194], [4.382, 7.975, 6.85], [4.096, 4.148, 2.973], [1.934, 5.909, 4.029], [2.848, 6.967, 1.238], [10.083, 9.823, 0.414], [9.898, 6.866, 4.049], [2.937, 6.684, 9.164], [6.697, 8.718, 5.608], [8.904, 1.323, 4.079], [2.357, 10.02, 1.514]]}}, "run_times": ["melt and quench on the learned potential PET-MAD-S 1.6 (with VASP's single points, to correct its pressure), 6 runs (100 atoms): 4,144 to 9,706 s each on 4 vCPUs (AMD EPYC, Intel Xeon).", "r²SCAN+rVV10 relaxation in VASP, 6 runs (100 atoms): 305 to 463 s each on 16 vCPUs (AMD EPYC, Intel Xeon).", "r²SCAN response to a field in VASP, 4 runs (100 atoms): 671 to 2,299 s each on 16 vCPUs (AMD EPYC, Intel Xeon).", "r²SCAN+rVV10 force constants in VASP, 4 runs (100 atoms): 532 to 714 s each on 16 vCPUs (AMD EPYC).", "r²SCAN+rVV10 elastic constants in VASP, 6 runs (100 atoms): 747 to 1,820 s each on 16 vCPUs (AMD EPYC, Intel Xeon).", "HSE06 levels in VASP, 4 runs (100 atoms): 131 to 204 s each on 16 vCPUs (AMD EPYC, Intel Xeon).", "r²SCAN optical spectrum in VASP, 4 runs (100 atoms): 513 to 610 s each on 16 vCPUs (AMD EPYC, Intel Xeon)."]}